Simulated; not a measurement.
{"formula": "CaCr2F10", "space_group": "C2", "property": "phonon spectrum", "method": {"name": "harmonic phonons by finite displacements in r²SCAN+U", "program": "Our DFT code for the forces and phonopy 4.13 for the interpolation, with our own scripts for the force constants and sums", "known_error": "In our tests of r²SCAN, 11 of 136 crystals with a measured structure had an imaginary mode, and in 7 crystals whose lowest mode was at 20i to 73i cm⁻¹, VASP's lay within 9 cm⁻¹ of it."}, "notes": ["The force constants are from frozen waves at 6 distinct wavevectors, on a superlattice that is at least 10 Å across.", "The LO–TO splitting is from Born charges and ε∞ found by perturbation theory in our DFT code with PBEsol+U, on the crystal as relaxed in PBEsol+U, with a U of 2.8 eV on Cr, so the longitudinal modes and the highest frequency are less sure than the rest.", "The optical frequencies at Γ are without the shift of the longitudinal modes.", "The zone's boundary is listed only where a wave doubles the cell.", "The dispersion's lines are in the reciprocal axes of the conventional cell, and run from Γ up to the wave that doubles the primitive cell. A point with * is interpolated, which is least sure for the lowest branches, and can make a real mode imaginary. At ζ = 0 the longitudinal modes have their shift for that direction.", "A negative frequency is an imaginary one.", "Wavevectors q are in the reciprocal axes of the conventional cell.", "The remaining notes are on the crystal's structure and ground state.", "In our tests on five chlorides and bromides, the gap in r²SCAN with a U was up to 1.5 eV too narrow. We have tested no fluoride, whose gap may be several eV too narrow.", "r²SCAN+U can choose the wrong magnetic order, or give one to a crystal that really has none."], "caution": "Some of these results are doubtful; see the notes after them.", "values": {"has_imaginary_modes": true, "most_imaginary_frequency_cm-1": -43, "most_imaginary_at": "q = (1/2, 1/2, 0)", "highest_frequency_cm-1": 787, "optical_frequencies_at_gamma_cm-1": [-37, 18, 48, 106, 126, 145, 155, 164, 173, 186, 189, 207, 218, 232, 239, 260, 264, 268, 278, 308, 315, 315, 319, 322, 340, 477, 502, 502, 511, 556, 617, 628, 631, 650, 724, 729], "highest_longitudinal_frequency_at_gamma_cm-1": 787, "frequencies_at_zone_boundary_cm-1": {"q = (1/2, 1/2, 0)": [-43, 40, 61, 73, 85, 90, 96, 102, 137, 148, 164, 170, 188, 196, 197, 214, 219, 222, 269, 274, 285, 299, 304, 308, 314, 320, 325, 352, 476, 499, 506, 519, 556, 622, 640, 645, 685, 725, 768], "q = (1, 0, 0)": [-41, 32, 43, 48, 59, 72, 108, 129, 144, 150, 169, 172, 187, 193, 201, 223, 223, 242, 261, 263, 269, 275, 304, 309, 317, 322, 342, 343, 477, 502, 513, 557, 571, 614, 617, 641, 656, 729, 751], "q = (0, 0, 1/2)": [-9, 28, 36, 47, 74, 91, 111, 122, 123, 144, 147, 178, 182, 194, 214, 221, 226, 245, 247, 276, 288, 297, 297, 310, 311, 318, 330, 394, 416, 502, 506, 539, 617, 624, 624, 653, 665, 733, 742], "q = (1/2, 1/2, 1/2)": [17, 31, 45, 62, 77, 91, 117, 125, 134, 143, 154, 181, 192, 192, 206, 210, 232, 244, 248, 256, 276, 297, 306, 311, 317, 321, 342, 389, 410, 498, 512, 537, 562, 638, 644, 674, 684, 736, 740], "q = (1, 0, 1/2)": [40, 48, 56, 62, 66, 91, 121, 140, 140, 141, 147, 177, 183, 189, 203, 219, 223, 238, 243, 264, 294, 298, 303, 306, 309, 330, 336, 393, 410, 506, 535, 549, 574, 623, 629, 642, 665, 742, 745]}, "dispersion_cm-1": {"(ζ, 0, 0)": {"ζ = 0": [-37, 0, 0, 0, 19, 47, 106, 126, 145, 155, 164, 173, 186, 194, 209, 218, 233, 260, 261, 268, 271, 282, 308, 315, 315, 319, 322, 340, 477, 502, 507, 533, 566, 617, 628, 631, 667, 729, 787], "ζ = 1/2*": [-39, 15, 27, 41, 56, 86, 101, 103, 145, 152, 166, 171, 187, 194, 206, 220, 223, 236, 260, 264, 274, 299, 308, 311, 317, 321, 325, 342, 477, 503, 508, 540, 573, 616, 620, 635, 663, 729, 769], "ζ = 1": [-41, 32, 43, 48, 59, 72, 108, 129, 144, 150, 169, 172, 187, 193, 201, 223, 223, 242, 261, 263, 269, 275, 304, 309, 317, 322, 342, 343, 477, 502, 513, 557, 571, 614, 617, 641, 656, 729, 751]}, "(0, ζ, 0)": {"ζ = 0": [-37, 0, 0, 0, 18, 48, 106, 126, 145, 155, 170, 173, 189, 207, 212, 232, 237, 239, 264, 264, 272, 278, 309, 315, 319, 322, 322, 346, 478, 502, 504, 511, 556, 617, 631, 650, 721, 724, 740], "ζ = 1/2*": [-38, 44, 47, 61, 76, 92, 95, 127, 137, 148, 164, 172, 188, 194, 199, 215, 222, 237, 265, 273, 274, 286, 306, 307, 313, 321, 334, 352, 478, 496, 513, 517, 553, 624, 640, 653, 711, 727, 736], "ζ = 1": [-41, 32, 43, 48, 59, 72, 108, 129, 144, 150, 169, 172, 187, 193, 201, 223, 223, 242, 261, 263, 269, 275, 304, 309, 317, 322, 342, 343, 477, 502, 513, 557, 571, 614, 617, 641, 656, 729, 751]}, "(0, 0, ζ)": {"ζ = 0": [-37, 0, 0, 0, 18, 47, 106, 126, 145, 157, 164, 173, 186, 189, 210, 218, 232, 244, 260, 264, 268, 279, 308, 315, 315, 319, 340, 355, 477, 502, 506, 533, 615, 628, 631, 634, 658, 729, 745], "ζ = 1/4*": [-22, 20, 30, 39, 47, 69, 101, 124, 141, 153, 157, 168, 183, 195, 215, 218, 228, 241, 257, 268, 279, 286, 308, 310, 313, 319, 335, 369, 452, 502, 506, 537, 616, 625, 627, 646, 662, 731, 743], "ζ = 1/2": [-9, 28, 36, 47, 74, 91, 111, 122, 123, 144, 147, 178, 182, 194, 214, 221, 226, 245, 247, 276, 288, 297, 297, 310, 311, 318, 330, 394, 416, 502, 506, 539, 617, 624, 624, 653, 665, 733, 742]}}, "density_of_states": {"bin_width_cm-1": 40, "percent_of_modes": [3, 9, 5, 8, 9, 10, 7, 12, 6, 1, 1, 1, 5, 3, 2, 4, 5, 1, 5, 0], "percent_imaginary": 1.6}, "mean_frequency_cm-1": null, "zero_point_energy_meV_per_atom": null, "vibrational_entropy_J_per_K_mol_atoms": null, "isochoric_heat_capacity_J_per_K_mol_atoms": null}, "structure": {"cell": {"a": 8.908, "b": 6.437, "c": 7.423, "beta": 115.53}, "sites": [["Ca", "2a", 0, 0, 0], ["Cr", "4c", 0.0048, 0.4572, 0.2552], ["F", "2a", 0, 0.3811, 0], ["F", "2b", 0, 0.5247, 0.5], ["F", "4c", 0.0124, 0.73, 0.2022], ["F", "4c", 0.0238, 0.1833, 0.7296], ["F", "4c", 0.2188, 0.4362, 0.3683], ["F", "4c", 0.2235, 0.4834, 0.8688]], "relaxed_in": "r²SCAN+U (U = 1 eV on Cr)", "starting_structure": "a calculated one from the Materials Project"}, "ground_state": {"method": "r²SCAN+U", "program": "our DFT code", "energy_above_hull_meV_per_atom": 12, "magnetic_order": "antiferromagnetic"}, "notes_on_the_results": {"notes": ["There are imaginary modes at 4 of the 6 wavevectors that were calculated. The lowest calculated mode is 43i cm⁻¹ at q = (1/2, 1/2, 0). It has 99% of its kinetic energy on F. F moves furthest. So the crystal would distort at 0 K, unless zero-point motion prevents it. Heat can make such a structure stable, which harmonic phonons can't show.", "The sums over the modes don't count as values, since they need every mode to be real. With every imaginary mode, which is 1.6% of all, taken as a real one of the same size, the sums over the zone give a mean frequency of 311 cm⁻¹, a zero-point energy of 57.8 meV per atom, and at 298 K an entropy of 25.0 and a heat capacity of 20.0 J/(K·mol of atoms). The lowest gap in the spectrum runs from 395 to 409 cm⁻¹.", "The forces are those of its calculated antiferromagnetic order at 0 K."]}, "run_times": {"this_property": ["Our DFT code, r²SCAN+U single point, 182 runs (spin-polarised): from 18 s (13 atoms, 144 k-points) to 63 s (26 atoms, 72 k-points) on 16 vCPUs, summing to 2.0 h.", "Our DFT code, PBEsol+U single point, 4 runs (13 atoms, spin-polarised): from 10 s (32 k-points, light settings) to 30 s (60 k-points) on 4 vCPUs (AMD EPYC), summing to 79 s.", "Our DFT code, PBEsol+U single point (13 atoms, 245 k-points, spin-polarised): 28 s on 16 vCPUs (AMD EPYC).", "Our DFT code, PBEsol+U search for the lowest filling of the orbitals, 2 runs (13 atoms, 16 k-points, spin-polarised, light settings): 11 to 49 s each on 4 vCPUs (AMD EPYC).", "Our DFT code, PBEsol+U relaxation (13 atoms, 60 k-points, spin-polarised, 5 steps): 17 s on 16 vCPUs (AMD EPYC).", "Our DFT code, PBEsol+U single point with band energies, 2 runs (13 atoms, 245 k-points, spin-polarised): 28 s (bands at 86 k-points) and 41 s (bands at 191 k-points) on 16 vCPUs (AMD EPYC).", "Our DFT code, PBEsol+U DFPT permittivity and Born charges with their ground state (13 atoms, 144 k-points, further k-points of its own for the field's response, spin-polarised): 89 s on 16 vCPUs (AMD EPYC).", "phonopy, phonon spectrum and thermal properties from given force constants (13 atoms): 5 s on 4 vCPUs (AMD EPYC).", "phonopy, phonon density of states from given force constants (13 atoms): 3 s on 4 vCPUs (AMD EPYC).", "phonopy, phonon dispersion from given force constants (13 atoms): 2 s on 4 vCPUs (AMD EPYC).", "Together these used 34 vCPU-hours."]}}